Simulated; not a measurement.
{"formula": "BaSr3Pd2O4F4", "space_group": "P4mm", "property": "magnetic ordering temperature, exchange couplings and magnons", "method": {"name": "r²SCAN linear response, with a classical Monte Carlo", "program": "The DFT code and UppASD 6.0.2"}, "notes": ["These values belong to the calculated collinear order, which may well not be the real one, and another order would have others.", "The spins are turned slightly, with all the electrons free to relax, and the energy is mapped on E = −Σ J e·e over pairs of unit vectors, so a positive J favours parallel spins.", "The Curie–Weiss temperature is much rougher than an ordering temperature, and can have the wrong sign where couplings compete.", "A coupling's neighbours are the number of such pairs that an atom of its first site has, on average.", "An element's sites are numbered as they come in the structure.", "The remaining notes are on the crystal's structure and ground state.", "Without a U, r²SCAN can turn an insulating oxide or halide with moments into a metal.", "r²SCAN can give a metal moments that are too large, or that the real one lacks, and can choose the wrong order."], "caution": "Some of these results are doubtful; see the notes after them.", "structure": {"cell": {"a": 4.071, "c": 13.107}, "sites": [["Ba", "1a", 0, 0, 0], ["Sr", "1a", 0, 0, 0.2789], ["Sr", "1b", 0.5, 0.5, 0.4983], ["Sr", "1b", 0.5, 0.5, 0.7647], ["Pd", "1a", 0, 0, 0.6264], ["Pd", "1b", 0.5, 0.5, 0.1349], ["O", "2c", 0.5, 0, 0.1524], ["O", "2c", 0.5, 0, 0.6334], ["F", "2c", 0.5, 0, 0.3903], ["F", "2c", 0.5, 0, 0.8739]], "relaxed_in": "r²SCAN", "starting_structure": "a calculated one from the Alexandria database"}, "values": {"curie_temperature_K": 11, "mean_field_temperature_K": 24, "curie_weiss_temperature_K": 24, "model_keeps_the_order": true, "magnon_bandwidth_meV": 172, "mean_spins_with_what_they_induce_μB": {"Pd1": 0.13}, "chief_couplings": [{"pair": "Pd1–Pd1", "distance_Å": 4.07, "neighbours": 4, "J_meV": 1.62}, {"pair": "Pd1–Pd1", "distance_Å": 5.76, "neighbours": 4, "J_meV": -0.39}, {"pair": "Pd1–Pd1", "distance_Å": 8.14, "neighbours": 4, "J_meV": 0.65}, {"pair": "Pd1–Pd1", "distance_Å": 9.1, "neighbours": 8, "J_meV": -0.2}, {"pair": "Pd1–Pd1", "distance_Å": 12.21, "neighbours": 4, "J_meV": 0.23}]}, "ground_state": {"method": "r²SCAN", "program": "dft", "energy_above_hull_meV_per_atom": 63, "magnetic_order": "ferromagnetic", "kind_of_order_is_decided_in_this_method": false}, "notes_on_the_results": {"notes": ["No d or f shell in it has a moment of over 0.25 μB, so the model takes the atoms with the largest moments for its spins. Such moments needn't act as rigid spins, so its temperatures may be far off.", "An oxide or a halide without a gap is often a false metal, whose couplings can be far from the real crystal's.", "In this calculation it is a metal.", "All of one atom's couplings add up to: Pd1 +6.19 meV. The model fades them out between 12 and 24 Å, and each sum is of the faded ones, though the chief couplings are given whole.", "In the model this order is stable against every small turn, so no spiral, canting or other order lies lower.", "In one direction its order has next to no stiffness, since its layers or chains are hardly coupled or since couplings cancel, and a lone layer or chain of such spins never quite orders. So the Monte Carlo's figure is only an estimate: the temperature at which the order spreads across the finite sample that was simulated, or across one of its layers. Whether and where the real crystal orders would depend on its anisotropy and on quantum fluctuations, which are left out. Couplings that oppose this order cancel 40% of those that favour it. The Monte Carlo's figure is sensitive to errors in that share.", "The magnons are from linear spin-wave theory without anisotropy, and some spins twist almost freely, at least in one direction, so no stiffness is given for the long waves. The higher magnons would be broadened by the electrons' spin flips. The model holds these small moments at a fixed size, so its magnons may be far off.", "The response is on a k-mesh of 432 points, with a smearing of 0.1 eV.", "Moments this small change their size as they turn, which the model leaves out, so the temperatures may be wrong by a factor of two or more.", "A metal's distant couplings converge slowly. In our test on 142 metals of up to 16 atoms, by the force theorem, a k-mesh 1.5 times as fine, with the couplings faded out by 36 Å, changed the mean-field temperature by a median 1%. It changed those stiffnesses and magnon speeds that we would give as values by a median 3%, and one in ten by over 14%, and it reversed the order's stability against small turns in 9 of the metals.", "The remaining notes are on the crystal's structure and ground state.", "The magnetic order is undecided, since the lowest states are too close to rank with confidence."]}, "run_times": {"this_property": ["r²SCAN single point (14 atoms, 64 k-points, spin-polarised, light settings): 17 s on 4 vCPUs (AMD EPYC).", "r²SCAN single point with exchange couplings (14 atoms, 432 k-points, spin-polarised): 9.5 min on 8 vCPUs (Intel Xeon).", "UppASD, classical Heisenberg Monte Carlo temperature scan with the model's ground state and spin waves (1 spin and 123 couplings per cell, supercells of some thousands of spins): 3.5 min on 2 vCPUs (AMD EPYC).", "Together these used 84 vCPU-minutes."]}}